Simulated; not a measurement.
{"formula": "Sr3Fe2MoO9", "space_group": "P-3m1", "property": "relaxed structure and formation energy", "method": {"name": "r²SCAN+U (U = 2.5 eV on Fe and 2.7 eV on Mo)", "program": "dft", "known_error": "On oxides and halides with a U in our tests, it missed measured formation enthalpies by 0.03 eV per atom and volumes by 1% on average. Its competing phases and elements may have used any of our builds. Put on one zero, their energies agreed within 0.13 meV per atom in nine of ten, but about one magnetic run in fifty ended in another state."}, "notes": ["A learned potential took the relaxation's first steps, and DFT finished it. No distortion of lower symmetry was looked for, except any that an order of spins or orbitals brings, so the crystal may be unstable against one.", "The hull is built from a list of measured and predicted phases of these elements, in the same method. Most of those were relaxed by a learned potential and then loosely by DFT, which in a few left the potential's cell as it was.", "The energies of the metals with a U, and of O₂, F₂ and Cl₂, each have a shift that is fitted to measured formation enthalpies.", "A label such as Sr1 counts that element's sites, in the structure's order.", "The formation energy is relative to fcc Sr (ferromagnetic in r²SCAN, unlike the real metal; the moments lower that metal by about 8 meV per Sr atom), Fe's fitted energy, Mo's fitted energy and O₂'s fitted energy.", "In our tests on oxides, the gap in r²SCAN with a U missed measured ones by 0.5 eV on average, and was about as often too wide as too narrow.", "r²SCAN+U can choose the wrong magnetic order, or give one to a crystal that really has none."], "values": {"formation_energy_eV_per_atom": -2.522, "energy_above_hull_meV_per_atom": 0, "band_gap_eV": 2.13, "gap_is_direct": false, "least_direct_gap_eV": 2.23, "density_g_per_cm3": 5.54, "volume_Å3_per_atom": 12.29, "magnetic_order": "antiferromagnetic", "kind_of_order_is_decided_in_this_method": true, "net_moment_μB_per_formula_unit": 0.0, "dimensions_of_bonding": 3, "is_polar": false, "nearest_neighbours_Å": {"Mo–O": 1.91, "Fe–O": 1.92, "Sr–O": 2.72}, "neighbours": {"Sr1": "12 O (6 at 2.79 and 6 at 2.81 Å) [SrO₁₂ cuboctahedron]", "Sr2": "12 O (3 at 2.72, 6 at 2.79 and 3 at 2.86 Å) [SrO₁₂ cuboctahedron]", "Fe": "6 O (3 at 1.92 and 3 at 2.09 Å) [FeO₆ octahedron, angles 86 to 93°]", "Mo": "6 O at 1.91 Å [MoO₆ octahedron]", "O1": "2 Fe at 1.92 Å (180° apart) and 4 Sr (2 at 2.72 and 2 at 2.79 Å)", "O2": "1 Mo at 1.91 Å, 1 Fe at 2.09 Å (Mo–O–Fe 177°) and 4 Sr (2 at 2.79, 1 at 2.81 and 1 at 2.86 Å)"}, "shortest_distances_of_other_pairs_Å": {"Sr–Fe": 3.24, "Sr–Mo": 3.43, "Fe–Fe": 3.84, "Sr–Sr": 3.89}, "lowest_mixture_of_other_formulas": [{"formula": "Sr2Fe2O5", "space_group": "Ima2", "share_of_atoms": 0.6, "formation_energy_eV_per_atom": -2.415}, {"formula": "SrMoO4", "space_group": "I4_1/a", "share_of_atoms": 0.4, "formation_energy_eV_per_atom": -2.678, "structure_is_from": "the Materials Project"}], "energy_above_that_mixture_meV_per_atom": -2}, "structure": {"cell": {"a": 5.572, "c": 6.854}, "sites": [["Sr", "1a", 0, 0, 0], ["Sr", "2d", "1/3", "2/3", 0.3196], ["Fe", "2d", "1/3", "2/3", 0.8472], ["Mo", "1b", 0, 0, 0.5], ["O", "3e", 0.5, 0, 0], ["O", "6i", 0.1621, 0.8379, 0.6599]], "relaxed_in": "r²SCAN+U (U = 2.5 eV on Fe and 2.7 eV on Mo)", "before_relaxation": {"source": "a calculated one from the Alexandria database", "space_group": "P-3m1", "cell": {"a": 5.642, "c": 6.94}, "sites": [["Sr", "1a", 0, 0, 0], ["Sr", "2d", "1/3", "2/3", 0.3117], ["Fe", "2d", "1/3", "2/3", 0.843], ["Mo", "1b", 0, 0, 0.5], ["O", "3e", 0.5, 0, 0], ["O", "6i", 0.1627, 0.8373, 0.6608]]}}, "notes_on_the_results": {"notes": ["Through its 12 O, Sr1 shares faces with 6 Sr, 6 Fe and 2 Mo, and corners with 12 Sr. Through its 12 O, Sr2 shares faces with 6 Sr, 5 Fe and 3 Mo, and corners with 12 Sr. Through its 6 O, Fe shares faces with 8 Sr, and corners with 3 Fe (Fe–O–Fe 180°) and 3 Mo. Through its 6 O, Mo shares faces with 8 Sr, and corners with 6 Fe.", "Another structure of this formula, one from the Materials Project in space group C2/m, lies 3 meV per atom above the crystal, which counts as a tie, and has nearly the same volume.", "Occupations of the d shells' natural orbitals, out of 1 for each spin, with U = 2.5 eV on Fe and 2.7 eV on Mo: Fe, majority 1.00 × 3, 0.98 × 2 and minority 0.27 × 2, 0.11 × 3; Mo, 0.42 × 2, 0.38 × 3 in both spins.", "The band gap is indirect, from A to Γ. The least direct gap lies at A."]}, "run_times": {"relaxation_and_ground_state": ["The learned potential PET-OMat, first guess at the structure, which DFT may not use (15 atoms): 9 s on 4 vCPUs (AMD EPYC).", "r²SCAN+U single point, 5 runs (15 atoms, spin-polarised): from 13 s (4×4×4 k-mesh) to 23 s (135 k-points, light settings) on 4 vCPUs (AMD EPYC), summing to 78 s.", "r²SCAN+U single point, 8 runs (spin-polarised): from 9 s to 20 s (both of those: 30 atoms, 72 k-points, light settings) on 16 vCPUs (AMD EPYC), summing to 1.9 min.", "r²SCAN+U relaxation, 2 runs (15 atoms, spin-polarised): 10 s (135 k-points, 5 steps) and 15 s (4×4×4 k-mesh, 7 steps) on 16 vCPUs (AMD EPYC).", "r²SCAN+U single point (15 atoms, 135 k-points, light settings): 12 s on 4 vCPUs (AMD EPYC).", "r²SCAN+U single point with band energies, 4 runs (15 atoms, 288 k-points, spin-polarised): from 12 s (bands at 7 k-points) to 23 s (bands at 38 k-points) on 16 vCPUs (AMD EPYC), summing to 66 s.", "Together these used 61 vCPU-minutes."]}}